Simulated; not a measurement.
{"formula": "KHC4O4Cl2", "space_group": "P1", "property": "band gap", "method": {"name": "HSE06, without phonons or spin–orbit coupling, but for the values that name the coupling", "program": "dft"}, "notes": ["Coordinates of k are in the reciprocal axes of the conventional cell."], "values": {"band_gap_eV": 4.43, "gap_type": "direct", "valence_top_at": "zone-boundary point k = (0.5, 0, 0.5)", "conduction_bottom_at": "zone-boundary point k = (0.5, 0, 0.5)", "least_direct_gap_eV": 4.43, "band_gap_with_spin_orbit_eV": 4.43}, "structure": {"cell": {"a": 5.086, "b": 7.863, "c": 8.936, "alpha": 81.29, "beta": 84.57, "gamma": 89.57}, "sites": [["K", "1a", 0, 0, 0], ["K", "1a", 0.3991, 0.3066, 0.7583], ["H", "1a", 0.2245, 0.6564, 0.8742], ["H", "1a", 0.6985, 0.1508, 0.3627], ["C", "1a", 0.5009, 0.387, 0.1943], ["C", "1a", 0.5196, 0.7957, 0.7498], ["C", "1a", 0.5527, 0.2074, 0.1601], ["C", "1a", 0.6453, 0.5259, 0.1319], ["C", "1a", 0.756, 0.7854, 0.6394], ["C", "1a", 0.8463, 0.1087, 0.6036], ["C", "1a", 0.8855, 0.5167, 0.0202], ["C", "1a", 0.8986, 0.9252, 0.5756], ["O", "1a", 0.4034, 0.6479, 0.7989], ["O", "1a", 0.4471, 0.9336, 0.7876], ["O", "1a", 0.4712, 0.1573, 0.05], ["O", "1a", 0.6738, 0.1043, 0.2592], ["O", "1a", 0.7247, 0.2031, 0.5053], ["O", "1a", 0.9336, 0.1563, 0.7153], ["O", "1a", 0.9537, 0.3736, 0.9892], ["O", "1a", 0.9973, 0.6607, 0.9678], ["Cl", "1a", 0.1684, 0.9119, 0.4482], ["Cl", "1a", 0.2301, 0.3946, 0.3223], ["Cl", "1a", 0.5629, 0.7249, 0.1795], ["Cl", "1a", 0.8376, 0.5851, 0.5934]], "relaxed_in": "r²SCAN", "starting_structure": "a measured one from the Crystallography Open Database"}, "ground_state": {"method": "r²SCAN", "program": "dft", "energy_above_hull_meV_per_atom": 246, "band_gap_eV": 3.48, "magnetic_order": "none"}, "notes_on_the_results": {"notes": ["The valence bands are as high at the zone-boundary point k = (0.5, 0, 0), to within 0.01 eV.", "Spin–orbit coupling doesn't change the gap in r²SCAN on this structure, and so is taken not to change HSE06's."], "on_the_method": {"known_error": "In our tests on crystals other than halides to which it gave 4 to 6 eV, HSE06 missed 14 measured band gaps by 0.4 eV on average, nearly always too narrow, and 28 edges of absorption by as much, either way."}}, "run_times": {"this_property": ["HSE06 single point with band energies (24 atoms, 18 k-points, bands at 6 k-points): 29 s on 16 vCPUs (AMD EPYC).", "r²SCAN+SOC single point with band energies (24 atoms, 30 k-points, with a search for the band edges over many further k-points): 97 s on 16 vCPUs (AMD EPYC).", "Together these used 34 vCPU-minutes.", "Of these, the runs added for a study of the band edges with spin–orbit coupling (methods run: r²SCAN+SOC) used 26 vCPU-minutes.", "A calculation may also rest on runs that weren't added for it."]}}